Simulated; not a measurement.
{"formula": "TiAgAl", "space_group": "Cmcm", "property": "electric field gradients and quadrupole couplings", "method": {"name": "r²SCAN", "program": "dft", "known_error": "In our tests on 74 crystals, 83 quadrupole couplings of various elements lay typically 10% from the measured ones, and within 25% four times in five, though small ones can be far off."}, "notes": ["The gradients are for atoms at rest. Vzz is the tensor's principal value of largest size. A coupling is the size of eQVzz/h, for the isotope's tabulated quadrupole moment Q (Stone, IAEA, INDC(NDS)-0833, 2021)."], "caution": "Some of these results are doubtful; see the notes after them.", "values": {"sites": {"Ti": {"Vzz_1e21_V_per_m2": -1.71, "asymmetry": 0.88, "isotope": "49Ti", "quadrupole_coupling_size_MHz": 10.2, "highest_NQR_line_MHz": 2.01}, "Ag": {"Vzz_1e21_V_per_m2": -1.93, "asymmetry": 0.77}, "Al": {"Vzz_1e21_V_per_m2": -2.24, "asymmetry": 0.89, "Vzz_axis": "along a", "isotope": "27Al", "quadrupole_coupling_size_MHz": 7.95, "highest_NQR_line_MHz": 2.14}}}, "structure": {"cell": {"a": 4.156, "b": 11.805, "c": 3.994}, "sites": [["Ti", "4c", 0, 0.0825, 0.25], ["Ag", "4c", 0, 0.748, 0.25], ["Al", "4c", 0, 0.4187, 0.25]], "relaxed_in": "r²SCAN", "starting_structure": "a calculated one from the Alexandria database"}, "ground_state": {"method": "r²SCAN", "program": "dft", "energy_above_hull_meV_per_atom": 86, "magnetic_order": "none"}, "notes_on_the_results": {"notes": ["By Löwdin's projections, Al's p orbital along the axis of Vzz holds 1.01 electrons, and the two across it 0.85 each on average. These counts move charge from anions to cations, so they compare only between sites with like neighbours, and to about 0.03 electron. In our tests an imbalance of under 0.2 electron followed the gradient poorly.", "At Ti and Ag, a coarser mesh of k-points may change the gradient by up to a quarter, or by 0.04 × 10²¹ V/m² where it is small.", "Where the asymmetry is near 1, Vzz's sign and axis say little."]}, "run_times": {"this_property": ["r²SCAN single point with electric field gradients (6 atoms, 4,200 k-points): 20 s on 16 vCPUs (Intel Xeon).", "r²SCAN single point with electric field gradients (6 atoms, 1,920 k-points): 36 s on 4 vCPUs (Intel Xeon).", "r²SCAN single point (6 atoms, 972 k-points): 29 s on 4 vCPUs (Intel Xeon).", "Together these used 9.7 vCPU-minutes."]}}